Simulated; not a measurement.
{"fragment": "SiCl3CH3", "formula": "SiCH3Cl3", "face": "C54-TiSi₂(111)", "about": "Part of a network of reactions for the thermal atomic layer deposition of TiSi2 on itself. The slab was cut from the crystal at rev-vdW-DF2's lattice (a = 4.805, b = 8.267, c = 8.541 Å), and is 6.9 Å thick, with its lowest 42% of atoms held and Si outermost. In rev-vdW-DF2 it had the lowest surface energy of 26 endings of 9 low-index faces that aren't polar, each in its smallest cell, at chemical potentials midway between those of the film's equilibria with its two neighbouring solids. In rev-vdW-DF2's tests of this slab with Cl, CO and an adatom, a finer k-mesh than the energies' moved an energy of adsorption by up to 0.01 eV (1.1%), a wider cell (where the site was the same) by 0.006 eV (0.5%), and more held layers by 0.04 eV (3.5%), where the percentages are of those energies' mean size. The film is taken to be this form of the crystal, though it may grow in another, or be amorphous.", "method": "Plane-wave PAW DFT. rev-vdW-DF2 made the structures and vibrations, from starts that learned potentials proposed, and r²SCAN+rVV10, optB88-vdW and RPBE are single points on those structures. optB88-vdW is close kin to rev-vdW-DF2, so their agreement shows little, and RPBE has no dispersion, so it binds large fragments too weakly. A star marks what is adsorbed. Each fragment is alone in its cell on a clean face, where a film that grows is crowded and rough. Energies are electronic, with no zero-point energy unless they say so. The slab is Ti24Si48, with its lowest 30 atoms held, in a cell of 1.36 nm² by 25 Å, with a dipole correction. Its k-mesh is 2×2 shifted for structures and 3×3 for energies, which are extrapolated from a Gaussian smearing of 0.2 eV. Each energy had a search for lower electronic states. rev-vdW-DF2's also tested for a magnet, and the other methods have spin only where it found one. Free molecules and solids were relaxed in rev-vdW-DF2 too, in cells and meshes of their own, and each method has one cutoff for them and the slab. Atoms count as bonded within 1.22 times the sum of their covalent radii plus 0.1 Å, and hollows of different stacking aren't told apart. Wavenumbers are with the slab held still, so by the reduced mass the stretch of a bond to one of its atoms is too low, by up to about half where that atom is much the lighter.", "search": "The learned potential PET-MAD relaxed 112 starts, which were made by bringing the free molecule down onto the face, so a form that lies behind a barrier isn't among them. It then tried 96 changes to the lowest. Another learned potential relaxed 144 more starts. DFT relaxed 5 of the proposed structures.", "known_errors": ["Against 9 binding energies of H, O and small molecules on Ru, Rh and Ir, derived from measurements, the mean absolute error was 0.33 eV (29% of the mean size) in rev-vdW-DF2, 0.49 (43%) in r²SCAN+rVV10, 0.33 (29%) in optB88-vdW and 0.29 (25%) in RPBE. In rev-vdW-DF2, all of them were too strong. RPBE's error is mostly that of NH₃ and two alkanes, which it binds too weakly or not at all. In rev-vdW-DF2, 7 differences between them of over 0.2 eV (0.61 on average) were 25% off, and 100% had the right sign. So rev-vdW-DF2 missed our pass mark (0.2 eV and 25%, with differences under 50% off and 85% right in sign). Trends between faces are barely tested. No measured case had a halogen, a precursor or a large ligand, or was on Mo or a compound.", "A random 75 early fragments were searched again, about three times as hard and from another seed. In rev-vdW-DF2 that found a state over 0.1 eV lower (3% of a mean formation energy) in 6 of them, by at most 0.8 eV. The larger ones among them had had about 50 to 65 starts on PET-MAD, where later ones have 112."], "adsorption_energy_eV": {"reaction": "SiCl3CH3(g) → SiCl3CH3*", "rev-vdW-DF2": -0.39, "r²SCAN+rVV10": -0.4, "optB88-vdW": -0.5, "RPBE": 0.21, "range": "0.71 eV, 189% of their mean size (0.11 eV without RPBE)", "signs": "differ, but only by RPBE's"}, "formation_energy_eV": {"reaction": "CH4(g) + SiH4(g) + 3 HCl(g) → SiCl3CH3* + 4 H2(g)", "rev-vdW-DF2": -2.77, "r²SCAN+rVV10": -2.89, "optB88-vdW": -2.96, "RPBE": -1.75, "range": "1.21 eV, 47% of their mean size (0.19 eV without RPBE)", "signs": "agree"}, "desorption": {"about": "Whole, by detailed balance with an ideal gas, assuming that every collision sticks with no barrier, on 15 sites a nm². It may react sooner. The adsorbate's atoms vibrate harmonically on a rigid slab, with imaginary modes and those under 50 cm⁻¹ raised to that, which understates the entropy of what is loosely bound.", "°C": [200, 300, 400], "rev-vdW-DF2_zero_point_change_on_adsorbing_eV": 0.01, "free_energy_of_adsorption_at_10_Pa_eV": {"rev-vdW-DF2": [0.82, 1.06, 1.29], "r²SCAN+rVV10": [0.81, 1.05, 1.29], "optB88-vdW": [0.71, 0.95, 1.18]}, "log10_rate_constant_per_s": {"rev-vdW-DF2": [12.5, 13.1, 13.4], "r²SCAN+rVV10": [12.5, 13.0, 13.4], "optB88-vdW": [11.4, 12.1, 12.6], "range": [1.1, 1.0, 0.8]}, "unbound_at_this_structure_or_too_weakly_bound_for_a_rate_in": ["RPBE"]}, "in_rev-vdW-DF2": {"bonded": "no bond to the slab", "bonds_to_the_slab_Å": "none, and the nearest contact is 3.23 Å", "own_bonds_Å": {"C1–H2": 1.1, "C1–H3": 1.1, "C1–H4": 1.1, "C1–Si5": 1.85, "Si5–Cl6": 2.05, "Si5–Cl7": 2.06, "Si5–Cl8": 2.06}, "bader_charge_e": -0.05, "bader_charges_e": {"C1": -0.75, "H2": 0.04, "H3": 0.04, "H4": 0.04, "Si5": 2.83, "Cl6": -0.74, "Cl7": -0.75, "Cl8": -0.75}, "work_function_eV": {"clean": 4.68, "with_it": 4.73}, "largest_move_of_a_slab_atom_Å": 0.03, "wavenumbers_cm-1": "8i 16 26 32 35 40 149 151 180 208 211 219 423 538 554 735 790 792 1242 1391 1394 2938 3020 3034", "structure_Å": "C1 0.00 0.00 3.22; H2 0.04 1.01 3.65; H3 0.06 0.08 2.12; H4 0.87 -0.57 3.58; Si5 -1.57 -0.84 3.71; Cl6 -1.70 -1.02 5.75; Cl7 -3.21 0.22 3.06; Cl8 -1.68 -2.73 2.89"}, "run_times": ["a search for a fragment's poses with the learned potential PET-MAD (80 atoms): 526 s on 16 vCPUs (AMD EPYC).", "relaxations with a learned potential, and not DFT (80 atoms): 13 s on one shared H100.", "rev-vdW-DF2 relaxation of a slab, 6 runs (72 to 80 atoms): 25 to 263 s each on 16 vCPUs (AMD EPYC).", "rev-vdW-DF2 single point on a slab, with a search for lower electronic states, 3 runs (72 to 80 atoms): 14 to 326 s each on 16 vCPUs (AMD EPYC).", "r²SCAN+rVV10 single point on a slab, with a search for lower electronic states, 2 runs (72 to 80 atoms): 85 to 187 s each on 16 vCPUs (AMD EPYC).", "optB88-vdW single point on a slab, with a search for lower electronic states, 2 runs (72 to 80 atoms): 27 to 51 s each on 16 vCPUs (AMD EPYC).", "RPBE single point on a slab, with a search for lower electronic states, 2 runs (72 to 80 atoms): 19 to 33 s each on 16 vCPUs (AMD EPYC).", "rev-vdW-DF2 force constants of an adsorbate by finite differences in the DFT code, 2 runs (80 atoms): 354 to 434 s each on 16 vCPUs (AMD EPYC)."]}